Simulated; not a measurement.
{"formula": "Ti6MnP2", "space_group": "P-62m", "property": "electric field gradients and quadrupole couplings", "method": {"name": "r²SCAN", "program": "dft", "known_error": "In our tests on 74 crystals, none a known magnet or with a U, 83 quadrupole couplings lay typically 10% from the measured ones, but small ones can be far off, and in four salts with nearly degenerate d orbitals Fe's Mössbauer splittings were mostly 1.6 to 3 times too large."}, "notes": ["The gradients are for atoms at rest. Vzz is the tensor's principal value of largest size. A coupling is the size of eQVzz/h, for the isotope's tabulated quadrupole moment Q (Stone, IAEA, INDC(NDS)-0833, 2021). A site's number counts its element's sites in the structure's order.", "The gradients are those of the magnetic state, whose order, uneven filling of the orbitals or slight distortion can give a site a gradient or an asymmetry that the structure's symmetry forbids. Where it makes a site's atoms differ, the largest is given. An NQR line leaves out the hyperfine field of that order, which would split it.", "The remaining notes are on the crystal's structure and ground state.", "r²SCAN can give a metal moments that are too large, or that the real one lacks, and can choose the wrong order."], "caution": "Some of these results are doubtful; see the notes after them.", "values": {"sites": {"Ti1": {"Vzz_1e21_V_per_m2": -3.72, "asymmetry": 0.16, "isotope": "49Ti", "quadrupole_coupling_size_MHz": 22.2, "highest_NQR_line_MHz": 4.75}, "Ti2": {"Vzz_1e21_V_per_m2": 0.88, "asymmetry": 0.69, "isotope": "49Ti", "quadrupole_coupling_size_MHz": 5.25, "highest_NQR_line_MHz": 1.07}, "Mn": {"Vzz_1e21_V_per_m2": 4.12, "asymmetry": 0.0, "Vzz_axis": "along c", "isotope": "55Mn", "quadrupole_coupling_size_MHz": 32.9, "highest_NQR_line_MHz": 9.86}, "P": {"Vzz_1e21_V_per_m2": 0.68, "asymmetry": 0.0}}}, "structure": {"cell": {"a": 6.766, "c": 3.397}, "sites": [["Ti", "3f", 0.4173, 0, 0], ["Ti", "3g", 0.7464, 0, 0.5], ["Mn", "1a", 0, 0, 0], ["P", "2d", "1/3", "2/3", 0.5]], "relaxed_in": "r²SCAN", "starting_structure": "a guess, made by putting other elements into a structure that a learned potential had relaxed, and scaling its cell"}, "ground_state": {"method": "r²SCAN", "program": "dft", "energy_above_hull_meV_per_atom": 84, "magnetic_order": "ferromagnetic"}, "notes_on_the_results": {"notes": ["By Löwdin's projections, Mn's d orbitals hold 5.94 electrons, and dxy + dx²−y² − (dxz + dyz)/2 − dz² is −0.10, with z along the axis of Vzz. These counts move charge from anions to cations, so they compare only between sites with like neighbours, and to about 0.03 electron. A positive imbalance makes Vzz more positive, but uneven p orbitals, which aren't counted, often outweigh it.", "At Ti1, Ti2 and P, a coarser mesh of k-points may change the gradient by up to a quarter, or by 0.04 × 10²¹ V/m² where it is small."]}, "run_times": {"this_property": ["r²SCAN single point with electric field gradients, 2 runs (9 atoms, spin-polarised): 69 s (1,900 k-points) and 1.9 min (3,456 k-points) on 16 vCPUs (AMD EPYC).", "r²SCAN single point (9 atoms, 960 k-points, spin-polarised): 2.4 min on 4 vCPUs (AMD EPYC).", "Together these used 59 vCPU-minutes."]}}